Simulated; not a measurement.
{"formula": "KNaZn2P2", "space_group": "P-3m1", "property": "band gap", "method": {"name": "HSE06, without phonons or spin–orbit coupling, but for the values that name the coupling", "program": "dft", "known_error": "In our tests on 150 semiconductors to which it gave 1 to 4 eV, HSE06 missed the measured gap by 0.3 eV on average, and was up to about 1 eV too narrow in ionic ones."}, "structure": {"cell": {"a": 4.035, "c": 9.334}, "sites": [["K", "1a", 0, 0, 0], ["Na", "1b", 0, 0, 0.5], ["Zn", "2d", "1/3", "2/3", 0.2763], ["P", "2d", "1/3", "2/3", 0.7293]], "relaxed_in": "r²SCAN", "starting_structure": "a calculated one from the Open Quantum Materials Database"}, "values": {"band_gap_eV": 1.79, "gap_type": "direct", "valence_top_at": "Γ", "conduction_bottom_at": "Γ", "least_direct_gap_eV": 1.79, "band_gap_with_spin_orbit_eV": 1.78}, "ground_state": {"method": "r²SCAN", "program": "dft", "energy_above_hull_meV_per_atom": 0, "band_gap_eV": 1.48, "magnetic_order": "none"}, "notes_on_the_results": {"notes": ["The gap with spin–orbit coupling is HSE06's, less the 0.01 eV that the coupling takes from the gap in r²SCAN on this structure."]}, "run_times": {"this_property": ["HSE06 single point with band energies (6 atoms, 144 k-points, bands at 3 k-points): 14 s on 16 vCPUs (Intel Xeon).", "r²SCAN+SOC single point with band energies (6 atoms, 72 k-points, with a search for the band edges over many further k-points): 10 s on 16 vCPUs (Intel Xeon).", "Together these used 6.4 vCPU-minutes.", "Of these, the runs added for a study of the band edges with spin–orbit coupling (methods run: r²SCAN+SOC) used 2.7 vCPU-minutes.", "A calculation may also rest on runs that weren't added for it."]}}